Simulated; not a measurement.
{"formula": "Fe4As5O13", "space_group": "P-1", "property": "refractive index and optical absorption", "method": {"name": "r²SCAN+U by independent particles, moved to HSE06's gap, without excitons, local fields, phonons or spin–orbit coupling", "program": "dft", "known_error": "We have no test on magnets, and in our tests on 54 other crystals with direct gaps over 1.2 eV, it missed the refractive index measured below the gap by 3% on average."}, "notes": ["In a magnet one shift for all transitions is crude, and those within an ion's own shell, which colour many such crystals, are missing.", "The onsets share the error of HSE06's gap. In our tests on 44 magnetic insulators of 3d metals, HSE06 missed the measured gap, mostly an edge of absorption, by 0.7 eV on average, and was usually too wide.", "Coordinates of k are in the reciprocal axes of the conventional cell.", "The remaining notes are on the crystal's structure and ground state.", "In our tests on oxides, the gap in r²SCAN with a U missed measured ones by 0.5 eV on average, and was about as often too wide as too narrow.", "r²SCAN+U can choose the wrong magnetic order, or give one to a crystal that really has none."], "caution": "Some of these results are doubtful; see the notes after them.", "structure": {"cell": {"a": 9.02, "b": 9.176, "c": 9.186, "alpha": 94.13, "beta": 115.95, "gamma": 112.76}, "sites": [["Fe", "1a", 0, 0, 0], ["Fe", "1b", 0, 0, 0.5], ["Fe", "2i", 0.2669, 0.2016, 0.3827], ["Fe", "2i", 0.3494, 0.3835, 0.8035], ["Fe", "2i", 0.4687, 0.218, 0.106], ["As", "2i", 0.1008, 0.7962, 0.3008], ["As", "2i", 0.161, 0.838, 0.8317], ["As", "2i", 0.2138, 0.4303, 0.0968], ["As", "2i", 0.2962, 0.5506, 0.5399], ["As", "2i", 0.4681, 0.0965, 0.7384], ["O", "2i", 0.0052, 0.1493, 0.3546], ["O", "2i", 0.0186, 0.3665, 0.8914], ["O", "2i", 0.0936, 0.2059, 0.6855], ["O", "2i", 0.14, 0.9697, 0.222], ["O", "2i", 0.1435, 0.2388, 0.148], ["O", "2i", 0.2186, 0.0207, 0.9709], ["O", "2i", 0.2632, 0.0658, 0.5515], ["O", "2i", 0.2922, 0.5656, 0.734], ["O", "2i", 0.3659, 0.9177, 0.8007], ["O", "2i", 0.3724, 0.4105, 0.0378], ["O", "2i", 0.376, 0.3964, 0.5819], ["O", "2i", 0.4739, 0.2441, 0.8762], ["O", "2i", 0.4908, 0.2651, 0.371]], "relaxed_in": "r²SCAN+U (U = 2.5 eV on Fe)", "starting_structure": "a calculated one from the Materials Project"}, "values": {"refractive_index_at_long_wavelengths": 2.11, "electronic_permittivity": 4.44, "refractive_index_at_589_nm": 2.23, "refractive_index_at_589_nm_by_polarisation": {"at 26° from a": 2.2, "at 36° from c": 2.24, "at 49° from b": 2.27}, "birefringence_at_long_wavelengths": 0.072, "birefringence_at_589_nm": 0.069, "abbe_number": null, "onset_of_direct_absorption_at_1_per_μm_eV": 1.65, "onset_above_band_gap_eV": 0.04, "onset_of_direct_absorption_at_10_per_μm_eV": 3.37, "direct_absorption_at_589_nm_per_μm": 0.62, "efficiency_of_an_ideal_solar_cell_0.5_μm_thick_by_direct_absorption_percent": 16.7}, "ground_state": {"method": "r²SCAN+U", "program": "dft", "energy_above_hull_meV_per_atom": 0, "magnetic_order": "ferrimagnetic", "kind_of_order_is_decided_in_this_method": false}, "notes_on_the_results": {"notes": ["Every transition is moved up by 0.44 eV, which makes the least direct gap 1.63 eV, as in HSE06. That is also its band gap, to within 0.02 eV.", "The transition across r²SCAN+U's least direct gap, at the zone-boundary point k = (0, 0.5, 0), is forbidden or nearly so: its Kane energy 2|p|²/m is under 0.01 eV. The first transition at that point whose mean Kane energy is 1 eV or more lies 2.68 eV higher.", "Some polarisation reaches 1 per μm at 1.63 eV, but from 2.16 to 2.32 eV none does, and only at 2.54 eV do they all. The first polarisation lies at 29° from c and the last at 50° from c, 78° apart. In between, the strongest absorption falls back to 0.01 per μm, at 2.25 eV.", "Up to 9 eV, the mean ε₂, smoothed by 0.1 eV, has peaks of 4.0 at 5.7 eV and 3.9 at 6.8 eV.", "Light of 589 nm lies above the direct gap, so the index there is the real part of a complex one, which we haven't tested and which can change fast with the wavelength. The mean index rises by 0.1985 from 656 to 486 nm, for an Abbe number of 6.2, which doesn't count, since the crystal absorbs at or near those wavelengths.", "Sunlight (AM1.5G) offers 25.0 mA/cm² above the band gap of 1.61 eV, of which a film 500 nm thick on a mirror, with no reflection at its front, absorbs 14.0. With only the radiative loss of a perfect absorber with that gap, a film's efficiency would be 16.7%.", "A weaker band lies below the main absorption, and the onset at 1 per μm may be either's.", "The remaining notes are on the crystal's structure and ground state.", "The crystal's relaxation began in space group P1 with 44 atoms in the primitive cell, and ended within 0.03 Å of the higher symmetry of space group P-1.", "The magnetic order is undecided, since the lowest states are too close to rank with confidence."]}, "run_times": {"this_property": ["HSE06 single point with band energies, 2 runs (44 atoms, 18 k-points, bands at 6 k-points, spin-polarised): 1.8 to 4.2 min each on 32 vCPUs.", "PBEsol+U single point, 2 runs (44 atoms, 8 k-points, spin-polarised): 76 to 96 s each on 4 vCPUs (Intel Xeon).", "PBEsol+U search for the lowest filling of the orbitals (44 atoms, 8 k-points, spin-polarised, light settings): 6.5 min on 4 vCPUs (Intel Xeon).", "r²SCAN+U single point with independent-particle optics (44 atoms, 4×4×4 k-mesh, 391 bands, k·p interpolation between the k-points, spin-polarised): 9.9 min on 16 vCPUs (Intel Xeon).", "r²SCAN+U single point with independent-particle optics (44 atoms, 4×4×4 k-mesh, 1 k-point for the optics, 96 empty bands, spin-polarised): 14 min on 16 vCPUs (Intel Xeon).", "Together these used 10 vCPU-hours."]}}